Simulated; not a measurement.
{"formula": "Rb3AlF7", "space_group": "P4/mbm", "property": "magnetic ground state among collinear orders", "method": {"name": "r²SCAN", "program": "dft", "known_error": "On oxides and halides that come out as metals without a U in our tests, it told rightly whether a magnet has a net moment or is an antiferromagnet in 25 of 44, and gave moments to 32 of 38 that have no magnetic order. Its competing phases and elements may have used any of our builds. Put on one zero, their energies agreed within 0.13 meV per atom in nine of ten, but about one magnetic run in fifty ended in another state."}, "notes": ["The moments are spins alone, and a site's is that within a sphere whose radius is about 0.4 of its atom's shortest bond.", "A label such as F1 counts that element's sites, in the structure's order.", "r²SCAN can give a metal moments that are too large, or that the real one lacks, and can choose the wrong order."], "caution": "Some of these results are doubtful; see the notes after them.", "values": {"magnetic_order": "ferromagnetic", "kind_of_order_is_decided_in_this_method": false, "net_moment_μB_per_formula_unit": 1.0, "magnetisation_T": 0.063, "site_moments_μB": {"F1": 0.25, "F2": 0.1, "F3": 0.13}, "spin_polarisation_at_fermi_level_percent": -100, "whole_band_gap_of_the_insulating_spin_eV": 8.18, "list_of_orders": [{"order": "parallel spins", "energy_meV_per_magnetic_atom": 0}, {"order": "spins opposed in all of the F1–F1 pairs at 5.59 Å and none at 5.92 Å", "energy_meV_per_magnetic_atom": 0.7}, {"order": "spins opposed in 1/4 of the F1–F1 pairs at 5.59 Å and none at 5.92 Å", "energy_meV_per_magnetic_atom": 3.8}, {"order": "spins opposed in half of the F1–F1 pairs at 5.59 Å and none at 5.92 Å", "energy_meV_per_magnetic_atom": 10.7}]}, "structure": {"cell": {"a": 7.901, "c": 5.917}, "sites": [["Rb", "2a", 0, 0, 0], ["Rb", "4h", 0.1863, 0.6863, 0.5], ["Al", "2d", 0, 0.5, 0], ["F", "2b", 0, 0, 0.5], ["F", "4g", 0.1606, 0.6606, 0], ["F", "8k", 0.3883, 0.8883, 0.2204]], "relaxed_in": "r²SCAN", "starting_structure": "a calculated one from the Alexandria database"}, "ground_state": {"method": "r²SCAN", "program": "dft", "energy_above_hull_meV_per_atom": 56}, "notes_on_the_results": {"notes": ["By their coarse meshes of k-points, the list's energies can be several meV off.", "The polarisation is averaged over about 0.1 eV, and is negative since it favours the minority spin.", "The magnetic order is undecided, since the lowest states are too close to rank with confidence. One of them has opposed spins and no net moment, and the values are for another.", "This is the lowest state found from eight collinear starts. The list's distances and energies, per magnetic atom, are from rougher runs with fewer k-points, on the structure relaxed from parallel spins. With the two compared states relaxed and with the full k-points, the best other state lies 0.2 meV per magnetic atom higher. The list leaves out further states, from +11.0 up. The atoms that count as magnetic here are 5/7 of the F.", "The ground state's Fermi level lies less than 0.1 eV below a gap of about 7.8 eV, with 2 holes between them for every 22 atoms. It is a half-metal, with its gap in the majority spin. The crystal's carriers and moments are those of holes in its anions' p bands. A functional without exact exchange spreads such holes too far, and so can a hybrid on the same symmetric structure. A real crystal would probably trap them, on single anions or in bonds between two, and not be a magnetic metal."]}}